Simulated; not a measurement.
{"formula": "Bi2ZnTiO6", "space_group": "P4mm", "property": "elastic stiffness", "method": {"name": "r²SCAN, from the stresses under small strains with the atoms relaxed, at 0 K", "program": "dft", "known_error": "In our tests of r²SCAN on semiconductors and insulators without moments, the bulk modulus was typically 6% from the measured one (167 crystals), and the shear modulus 4%, mostly too high (57)."}, "notes": ["The values leave out spin–orbit coupling.", "The remaining notes are on the crystal's structure and ground state.", "The gap in r²SCAN is typically 20 to 30% too narrow, by our tests.", "With spin–orbit coupling a gap in r²SCAN is usually too narrow, so it needn't be nearer the real one than the gap without."], "caution": "Some of these results are doubtful; see the notes after them.", "structure": {"cell": {"a": 5.257, "c": 4.869}, "sites": [["Bi", "2c", 0.5, 0, 0], ["Zn", "1a", 0, 0, 0.4471], ["Ti", "1b", 0.5, 0.5, 0.4179], ["O", "1a", 0, 0, 0.8335], ["O", "1b", 0.5, 0.5, 0.7812], ["O", "4d", 0.257, 0.257, 0.2765]], "relaxed_in": "r²SCAN", "starting_structure": "a calculated one from the Alexandria database"}, "values": {"bulk_modulus_GPa": null, "shear_modulus_GPa": null, "young_modulus_GPa": null, "poisson_ratio": null, "elastically_stable": null, "elastic_constants_GPa": null, "density_g_per_cm3": 7.74}, "ground_state": {"method": "r²SCAN", "program": "dft", "energy_above_hull_meV_per_atom": 60, "magnetic_order": "none"}, "notes_on_the_results": {"notes": ["A strain of about 1% moves atoms by up to 0.32 Å, and that cell ends about 21 meV per atom below the relaxed crystal. So the crystal is unstable, or only a small barrier keeps it from a lower structure, and there are no reliable elastic constants. Atoms of the site Bi move furthest, one of them roughly along a, under the strain ε₂ = +1%, ε₅ = −1.5% (x along a and y in the plane of a and b).", "A linear fit to the stresses all the same gives, in GPa, C₁₁ = 201, C₁₂ = 32.2, C₁₃ = 57.0, C₃₃ = 113, C₄₄ = −18.0, C₆₆ = 44.9 (atoms relaxed under strains of about 1%, x along a and y in the plane of a and b). By those the crystal would be mechanically unstable, but such a fit can't show that it is. These numbers may be far off, and don't count as results.", "That fit includes the lower structure's stress, so its numbers aren't this crystal's.", "The remaining notes are on the crystal's structure and ground state.", "Another structure of this formula, one from the Materials Project in space group Cm, lies 25 meV per atom below the crystal."]}, "run_times": {"this_property": ["r²SCAN relaxation in a fixed cell for the elastic constants, 2 runs (10 atoms, 128 k-points): 25 s (10 steps) and 27 s (9 steps) on 16 vCPUs (Intel Xeon).", "r²SCAN relaxation in a fixed cell for the elastic constants, 2 runs (10 atoms, 128 k-points, 5 steps): 45 to 52 s each on 4 vCPUs (Intel Xeon).", "Together these used 20 vCPU-minutes."]}}